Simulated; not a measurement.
{"formula": "FeGeSbO6", "space_group": "P4_2nm", "property": "piezoelectric response", "method": {"name": "r²SCAN+U (U = 2.5 eV on Fe), from the Berry phases and stresses of strained cells, the Born charges and the vibrations at Γ, at 0 K, with those charges from Berry phases, and with the electronic permittivity in HSE06, in its magnetic order and averaged over that order's domains", "program": "dft", "known_error": "In our tests of r²SCAN on three crystals like wurtzite, d₃₃ was 2 to 20% from the measured one, and a soft crystal's coefficients, or those whose electrons' and atoms' parts largely cancel, can be much further off; none of those tests was on a magnet."}, "notes": ["Perturbation theory here doesn't take r²SCAN with spin, so the electronic permittivity, on which k² and g rest in part, is HSE06's. In our tests HSE06's electronic permittivity was 5% below the measured one in MnO, and 7 to 25% below PBEsol+U's in four oxides.", "The coefficients are the independent ones of one structural domain, in Voigt's notation, with x along a and y in the plane of a and b. e is for a held strain, and d for a free crystal. Both change sign in the inverted crystal.", "The values leave out spin–orbit coupling.", "The remaining notes are on the crystal's structure and ground state.", "In our tests on oxides, the gap in r²SCAN with a U missed measured ones by 0.5 eV on average, and was about as often too wide as too narrow.", "r²SCAN+U can choose the wrong magnetic order, or give one to a crystal that really has none."], "caution": "Some of these results are doubtful; see the notes after them.", "structure": {"cell": {"a": 4.569, "c": 9.025}, "sites": [["Fe", "2a", 0, 0, 0], ["Ge", "2a", 0, 0, 0.3323], ["Sb", "2a", 0, 0, 0.6668], ["O", "4c", 0.1918, 0.1918, 0.1741], ["O", "4c", 0.1893, 0.1893, 0.4936], ["O", "4c", 0.2037, 0.2037, 0.8306]], "relaxed_in": "r²SCAN+U (U = 2.5 eV on Fe)", "starting_structure": "a guess, made by putting other elements into another crystal's structure, and relaxing or resizing it with learned potentials"}, "values": {"largest_longitudinal_e_C_per_m2": 0.08, "largest_longitudinal_d_pC_per_N": 0.3, "largest_shear_d_pC_per_N": 0.7, "size_of_hydrostatic_d_pC_per_N": 0.1, "largest_longitudinal_g_mV_m_per_N": 2.4, "largest_thickness_coupling_k2_percent": 0.0, "largest_shear_thickness_coupling_k2_percent": 0.0, "largest_clamped_film_e31f_C_per_m2": 0.1, "largest_harvesting_figure_GPa": 0.08, "e_C_per_m2": {"e15": 0.08, "e31": 0.04, "e33": -0.03}, "d_pC_per_N": {"d15": 0.7, "d31": 0.1, "d33": -0.1}, "elastic_constants_GPa": {"C11": 289, "C12": 181, "C13": 156, "C33": 484, "C44": 121, "C66": 220}}, "ground_state": {"method": "r²SCAN+U", "program": "dft", "energy_above_hull_meV_per_atom": 8, "magnetic_order": "antiferromagnetic"}, "notes_on_the_results": {"notes": ["The longitudinal e is largest in size along any direction 57° from c, at +0.08 C/m². Of that, +0.01 comes from the electrons with the atoms held, and +0.07 from the atoms' shifts, to which the vibration at 301 cm⁻¹ (86% O and 11% Sb, by kinetic energy) gives +0.08.", "A plate's most nearly longitudinal thickness vibration has a coupling k² of under 0.1%, however the plate is cut. A shear thickness vibration's k² is under 0.1% in any cut.", "In a film that its substrate holds in the plane, the transverse coefficient e₃₁,f, which is the charge on its faces for a stretch in the plane, is up to 0.10 C/m² in size, with the film's normal along any direction 61° from c. With that normal, e₃₁,f is −0.10 C/m² for a stretch along (x, y, z) = (−0.48, 0.00, 0.88) if the normal lies between x and z, against −0.01 for one across that. Of the −0.10, −0.01 comes from the electrons with the atoms held, and −0.09 from the atoms' shifts, to which the vibration at 301 cm⁻¹ (86% O and 11% Sb, by kinetic energy) gives −0.12. The harvesting figure e₃₁,f²/ε is up to 0.08 GPa, with the normal along (x, y, z) = (0.87, 0.00, 0.48), where the film's relative permittivity is 14.3.", "In size, the largest longitudinal d is 0.3 pC/N, along any direction 58° from c. The largest voltage coefficient g of a plate with electrodes on its faces, which is d over the free crystal's permittivity, both along its normal, is 2.4 mV m/N, along any direction 57° from c. The largest shear coefficient of any cut is 0.7 pC/N in size, with the field along any direction normal to c, and the shear in a plane that contains the field. The hydrostatic coefficient, which is the polarisation that an equal pressure on all sides gives, is 0.1 pC/N in size. For a field along the polar axis, in whichever sense gives the larger result, the least of the three principal strain coefficients is −0.1 pC/N. That is no further from zero than its error of 0.8 pC/N, so its sign isn't settled.", "No total e here reaches 0.1 C/m², and two programs' values can differ by 0.02 C/m², so e and the figures that follow from it are rough.", "For comparison, the crystal was relaxed again and calculated wholly in PBEsol, with a U of 3.5 eV on Fe. Its volume there is 0.8% larger. Its gap on the k-mesh is then 1.77 eV. That gives a largest longitudinal e of 0.08 C/m² and d of 0.4 pC/N. That relaxation, and any run in PBEsol with phonons or Berry phases, count in this record's times, but not in its values."]}, "run_times": {"this_property": ["r²SCAN+U finite-difference Γ-point phonons with their ground state (36 atoms, 54 k-points, spin-polarised): 27 min on 16 vCPUs (AMD EPYC).", "r²SCAN+U single point with Berry-phase polarisation, 64 runs (36 atoms, spin-polarised): from 19 s (54 k-points) to 1.9 min (112 k-points) on 16 vCPUs (AMD EPYC), summing to 86 min.", "HSE06 single point (36 atoms, 12 k-points, spin-polarised): 81 s on 16 vCPUs (AMD EPYC).", "HSE06 DFPT permittivity and Born charges with their ground state (36 atoms, 12 k-points, further k-points of its own for the field's response, spin-polarised): 8.0 min on 32 vCPUs (AMD EPYC).", "PBEsol+U single point (36 atoms, 24 k-points, spin-polarised): 31 s on 4 vCPUs (AMD EPYC).", "PBEsol+U single point (36 atoms, 96 k-points, spin-polarised): 33 s on 16 vCPUs (AMD EPYC).", "PBEsol+U relaxation (36 atoms, 24 k-points, spin-polarised, 6 steps): 22 s on 16 vCPUs (AMD EPYC).", "PBEsol+U single point with band energies, 2 runs (36 atoms, 96 k-points, spin-polarised): 31 s (bands at 5 k-points) and 67 s (bands at 66 k-points) on 16 vCPUs (AMD EPYC).", "PBEsol+U DFPT Γ-point phonons, permittivity and Born charges with their ground state (36 atoms, 54 k-points, further k-points of its own for the field's response, spin-polarised): 7.7 min on 16 vCPUs (AMD EPYC).", "PBEsol+U single point with Berry-phase polarisation, 9 runs (36 atoms, 112 k-points, spin-polarised): 27 to 56 s each on 16 vCPUs (AMD EPYC), summing to 6.2 min.", "Together these used 39 vCPU-hours."]}}